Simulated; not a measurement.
{"formula": "Ca2Al(OH)6Br·2H2O", "space_group": "P-1", "property": "refractive index and optical absorption", "method": {"name": "r²SCAN+rVV10 by independent particles, moved to HSE06's gap, without excitons, local fields, phonons or spin–orbit coupling", "program": "dft", "known_error": "In our tests on 54 crystals with direct gaps over 1.2 eV, it missed the refractive index measured below the gap by 3% on average, while Abbe numbers were about a quarter too high, and absorption near the edge was often only half the measured."}, "notes": ["Local fields would lower the index and the absorption most for light polarised perpendicular to its layers. In our tests on four layered semiconductors, that index less the one within the layers was 0.2 to 0.6 too high, so a large birefringence may be half the real one, and a small one many times too small or of the wrong sign.", "The remaining notes are on the crystal's structure and ground state.", "The gap in r²SCAN+rVV10 is typically 20 to 30% too narrow, by our tests."], "values": {"refractive_index_at_long_wavelengths": 1.58, "electronic_permittivity": 2.51, "refractive_index_at_589_nm": 1.6, "refractive_index_at_589_nm_by_polarisation": {"at 38° from b": 1.57, "at 23° from c": 1.6, "at 3° from a": 1.62}, "birefringence_at_long_wavelengths": 0.046, "birefringence_at_589_nm": 0.048, "abbe_number": 56, "onset_of_direct_absorption_at_1_per_μm_eV": 6.12, "onset_above_band_gap_eV": 0.14, "onset_of_direct_absorption_at_10_per_μm_eV": 6.84, "direct_absorption_at_589_nm_per_μm": 0, "efficiency_of_an_ideal_solar_cell_0.5_μm_thick_by_direct_absorption_percent": 0.0}, "measured": ["Measured on Ca4Al2O6Br2(H2O)10 (hexagonal): refractive index 1.556 (at 589 nm, in the basal plane).", "Measured on Ca4Al2O6Br2(H2O)10 (hexagonal): refractive index 1.546 (at 589 nm, along c)."], "structure": {"cell": {"a": 5.677, "b": 5.712, "c": 8.576, "alpha": 73.57, "beta": 71.06, "gamma": 60.45}, "sites": [["Ca", "2i", 0.3068, 0.3159, 0.0729], ["Al", "1a", 0, 0, 0], ["O", "2i", 0.1041, 0.7221, 0.876], ["O", "2i", 0.194, 0.2256, 0.3776], ["O", "2i", 0.2618, 0.7201, 0.1255], ["O", "2i", 0.2989, 0.0877, 0.8757], ["H", "2i", 0.0001, 0.7166, 0.5656], ["H", "2i", 0.2222, 0.7178, 0.7659], ["H", "2i", 0.26, 0.7431, 0.2329], ["H", "2i", 0.2754, 0.2801, 0.4363], ["H", "2i", 0.3031, 0.1859, 0.7641], ["Br", "1h", 0.5, 0.5, 0.5]], "relaxed_in": "r²SCAN+rVV10", "starting_structure": "a calculated one from the Alexandria database"}, "ground_state": {"method": "r²SCAN+rVV10", "program": "dft", "energy_above_hull_meV_per_atom": 0, "magnetic_order": "none"}, "notes_on_the_results": {"notes": ["Every transition is moved up by 1.11 eV, which makes the least direct gap 6.04 eV, as in HSE06. The band gap in HSE06 is 5.97 eV, and without phonons nothing is absorbed between the two.", "The transition across r²SCAN+rVV10's least direct gap, at Γ, is weak: its Kane energy 2|p|²/m is 0.98 eV, as a mean over polarisations. The first transition at that point whose mean Kane energy is 1 eV or more lies 0.39 eV higher.", "Some polarisation reaches 1 per μm at 6.06 eV, and at 6.35 eV all of them do, a spread of 0.29 eV. The first polarisation lies at 4° from b and the last at 26° from c, 83° apart.", "Up to 13 eV, the mean ε₂, smoothed by 0.1 eV, has peaks of 3.1 at 10.0 eV and 2.9 at 12.2 eV.", "The onsets share the error of HSE06's gap. In our tests on crystals other than halides to which it gave 4 to 6 eV, HSE06 missed 14 measured band gaps by 0.4 eV on average, nearly always too narrow, and 28 edges of absorption by as much, either way."]}, "run_times": {"this_property": ["HSE06 single point with band energies (22 atoms, 32 k-points, bands at 1 k-point): 8 s on 16 vCPUs (AMD EPYC).", "r²SCAN+rVV10 single point with independent-particle optics (22 atoms, 90 k-points, 109 bands, k·p interpolation between the k-points): 20 s on 16 vCPUs (AMD EPYC).", "r²SCAN+rVV10 single point with independent-particle optics (22 atoms, 90 k-points, 1 k-point for the optics, 47 empty bands): 11 s on 16 vCPUs (AMD EPYC).", "Together these used 10 vCPU-minutes."]}}